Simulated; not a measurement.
{"formula": "Ba2CrS3", "space_group": "Pnma", "property": "magnetic ground state among collinear orders", "method": {"name": "r²SCAN+rVV10", "program": "dft", "known_error": "On metals of V to Ni other than oxides and halides in our tests, it told rightly whether a magnet has a net moment or is an antiferromagnet in 82 of 96, made strong magnets' net moments 14% too large on average, and gave moments to 13 of 22 that have no magnetic order. Its competing phases and elements may have used any of our builds. Put on one zero, their energies agreed within 0.13 meV per atom in nine of ten, but about one magnetic run in fifty ended in another state."}, "notes": ["The moments are spins alone, and a site's is that within a sphere whose radius is about 0.4 of its atom's shortest bond.", "A label such as S3 counts that element's sites, in the structure's order.", "Plain r²SCAN's moments in the antiferromagnetic metals that we tested were about right where the measured ones are large, but 1 to 2 μB too high where those are about 2 μB or less. Plain r²SCAN also gives moments, small or large, to many metals that have no magnetic order.", "Without a U, r²SCAN+rVV10 can turn an insulating sulfide or selenide with moments into a metal, as r²SCAN did GaV₄S₈ in our tests, though most such metals had no gap in HSE06 either.", "r²SCAN puts the magnetic metals Cr, Fe and Co too low in energy beside many of their compounds, so this crystal's energy above the hull may be too high."], "caution": "Some of these results are doubtful; see the notes after them.", "values": {"magnetic_order": "antiferromagnetic", "kind_of_order_is_decided_in_this_method": false, "net_moment_μB_per_formula_unit": 0.0, "site_moments_μB": {"Cr": [3.25, -3.25], "S3": [0.04, -0.04]}, "list_of_orders": [{"order": "the ground state's order (spins opposed in none of the Cr–Cr pairs at 4.40 Å, none at 5.38 Å and all at 5.88 Å)", "energy_meV_per_magnetic_atom": -1.4}, {"order": "parallel spins", "energy_meV_per_magnetic_atom": 0}, {"order": "spins opposed in none of the Cr–Cr pairs at 4.40 Å, none at 5.38 Å and half at 5.88 Å", "energy_meV_per_magnetic_atom": 8.4}, {"order": "spins opposed in none of the Cr–Cr pairs at 4.40 Å, half at 5.38 Å and half at 5.88 Å", "energy_meV_per_magnetic_atom": 11.0}, {"order": "spins opposed in all of the Cr–Cr pairs at 4.40 Å, half at 5.38 Å and all at 5.88 Å", "energy_meV_per_magnetic_atom": 35}]}, "structure": {"cell": {"a": 8.643, "b": 4.4, "c": 16.87}, "sites": [["Ba", "4c", 0.0923, 0.25, 0.2108], ["Ba", "4c", 0.2408, 0.25, 0.955], ["Cr", "4c", 0.121, 0.25, 0.6318], ["S", "4c", 0.1713, 0.25, 0.7708], ["S", "4c", 0.3681, 0.25, 0.5688], ["S", "4c", 0.4798, 0.25, 0.1051]], "relaxed_in": "r²SCAN+rVV10", "starting_structure": "a guess, made by putting other elements into another crystal's structure, and relaxing or resizing it with learned potentials"}, "ground_state": {"method": "r²SCAN+rVV10", "program": "dft", "energy_above_hull_meV_per_atom": 60}, "notes_on_the_results": {"notes": ["By their coarse meshes of k-points, the list's energies can be several meV off.", "The magnetic order is undecided, since the lowest states are too close to rank with confidence. One of them has a net moment of 4.0 μB per formula unit, and the values are for another. Spins are parallel out to 5.38 Å, and opposed in all of the Cr–Cr pairs at 5.88 Å and in all at 7.34 Å. The spins form (001) layers 4.0 to 4.4 Å apart, two up and two down.", "This is the lowest state found from 11 collinear starts. The list's distances and energies, per Cr, are from rougher runs with fewer k-points, on the structure relaxed from parallel spins. With the full k-points, and relaxed only where that promised a gain, this state lies 2.1 meV per Cr below parallel spins. Relaxing this order promised next to no gain, so its structure is the one to which the parallel start relaxed. The list leaves out further states, from +16.9 up."]}}